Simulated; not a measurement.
{"material": "amorphous SiO₂/largely crystalline HfO₂ with an oxide layer of 75% Sr and 25% In", "family": "dipole layers between amorphous silica and largely crystalline hafnia", "design": {"dopant": "Sr", "codopant": "In", "share": 25}, "added_cations_1e14_per_cm2": {"In": 1.81, "Sr": 5.44}, "method": "Learned potentials made this structure. NEP89 quenched the two films, and PET-MAD relaxed them, and then, with every mass set to 25 u, melted the middle of the stack at 5000 K, held it at 3200 K for 4.5 ps, cooled it to 1400 K in 9 ps and then to 100 K, and relaxed it. r²SCAN at 500 eV (PAW, Γ point, dipole correction) then relaxed it for up to 12 steps, towards 0.12 eV/Å. Atoms tagged 0 stayed where the potentials put them, and those tagged 2 moved as one body. The undoped stacks' and crystalline oxides' values were calculated beforehand in the DFT code, with the same PAW files. A threshold shift is the vacuum step of a blank, which is the same stack with a layer of HfO₂, less this stack's.", "check_against_measurements": "This method missed its check: for six elements, differences between mean shifts were 0.32 V off, where 0.25 was allowed and predicting no change gives 0.44. That supports a large change's direction, and not its size. The other quantities are unchecked. No measured shift was compared for In. Measured with Sr alone, in other stacks: the most negative of five caps of unknown dose (Kirsch et al., Applied Physics Letters, 2008), whose shifts were 0.25 to 0.6 V in size (Sivasubramani et al., VLSI Symposium 2007).", "limits": "There is no silicon channel, gate metal or fixed charge, and the layer was put at the interface by hand. The potentials have no explicit long-range electrostatics. PET-MAD's energies favour large dipoles more than r²SCAN's do, so it probably exaggerates differences between layers. The slab's free faces can set its gap. The melt's height is fixed by an assumed volume for each oxide, which the added thickness mostly repeats.", "note": "This is one small glass. Its step scatters from glass to glass by 0.6 to 1.2 V, depending on the layer, so only the mean of many is a prediction. A state's shares are as the DFT code divides it among the atoms, and another division would give other shares.", "zero_of_the_shifts": "The blank only adds HfO₂ to HfO₂, which should shift nothing, yet its vacuum step lies 0.26 ± 0.05 V from that of the stack with no layer, for an unknown cause. So the zero of these shifts is unsure by about that much, and those from the blank were mostly more negative than the measured ones.", "threshold_shift_of_all_cells_V": {"mean": -1.067, "standard_error": 0.08, "cells": 127, "mean_from_the_stack_with_no_layer": -0.805}, "r2SCAN": {"vacuum_step_hafnia_less_silica_eV": -1.28, "slab_gap_eV": 3.743, "highest_filled_state_shares": {"Si": 0.04, "O": 0.95, "Hf": 0.0, "Sr": 0.02, "In": 0.0}, "lowest_empty_state_shares": {"Si": 0.03, "O": 0.57, "Hf": 0.05, "Sr": 0.23, "In": 0.13}, "threshold_shift_V": 0.039, "largest_force_left_eV_per_angstrom": 0.077, "dopants": {"In": {"effective_coordination_number": 5.34, "oxygen_bond_angstrom": 2.118, "share_of_its_oxygens_on_Si": 0.67, "share_of_its_oxygens_on_Hf": 0.33}, "Sr": {"effective_coordination_number": 5.24, "oxygen_bond_angstrom": 2.527, "share_of_its_oxygens_on_Si": 0.56, "share_of_its_oxygens_on_Hf": 0.52}}, "Si_O_Si_bridges": 42, "oxygens_on_one_Si": 12, "O_O_bonds": 0}, "structure_from_the_learned_potentials": {"cell_angstrom": [10.5, 10.5, 29.0], "elements": "Si Si O O O O Si Si O Si Si Si O O Si O O O O O Si Si Si O Si Si O O Si Si O Si O O O O O Si Si O O O O O O O O O O O Si O Si O O O Si O O O Si O O O O O O O O Si Si O O O O O Hf Hf Hf O O O Hf O O O O O Hf O Hf O Hf O O O O Hf O O Hf O Hf Hf Hf O O Hf Hf O Hf O O O O O Hf O O O O O Hf Hf Hf O Hf O Hf O O O O O O Hf O O O O O Hf O Hf O Sr Sr O Sr O In In O Sr O Sr O O O O Sr", "tags": "11101110100010000010101010011111000100001110011001001010010111100110010111211111121212222121212112221222111211222212111221212112221111222222112111111111111111111", "positions_angstrom": [[1.918, 0.416, 12.257], [8.09, 1.032, 9.194], [1.963, 5.727, 9.567], [2.651, 1.291, 7.213], [2.602, 10.038, 13.389], [8.801, 9.596, 12.836], [4.55, 7.923, 12.361], [8.625, 1.405, 6.104], [0.064, 9.675, 15.013], [2.862, 2.906, 7.144], [1.826, 6.92, 8.497], [10.411, 3.842, 6.054], [5.271, 6.554, 11.749], [6.499, 3.457, 7.377], [7.624, 4.631, 7.421], [4.256, 3.054, 6.222], [7.015, 5.874, 6.598], [8.949, 10.359, 5.681], [5.688, 8.576, 13.266], [7.37, 8.236, 5.556], [9.248, 0.47, 12.009], [3.783, 0.12, 7.251], [2.644, 4.327, 9.946], [3.461, 9.398, 6.22], [9.806, 8.791, 13.906], [7.291, 8.768, 8.762], [8.755, 1.414, 7.747], [8.445, 4.316, 13.83], [9.017, 3.325, 12.728], [7.689, 3.903, 10.223], [8.481, 1.753, 12.692], [5.143, 4.939, 11.82], [2.096, 7.242, 5.351], [6.136, 8.044, 7.872], [7.091, 1.838, 5.618], [2.046, 4.428, 13.514], [9.135, 4.276, 6.967], [0.604, 6.722, 5.838], [6.324, 7.329, 6.408], [3.176, 3.6, 8.602], [2.438, 1.933, 12.716], [0.314, 0.519, 12.36], [7.398, 2.387, 9.763], [7.843, 4.937, 8.985], [9.776, 2.42, 5.472], [7.54, 8.053, 10.138], [1.775, 8.305, 9.377], [1.421, 3.504, 6.637], [3.222, 7.095, 7.674], [8.986, 3.933, 11.205], [3.409, 7.758, 6.195], [8.639, 8.682, 7.803], [8.407, 7.714, 16.305], [4.869, 7.239, 5.687], [3.933, 8.626, 11.029], [10.0, 7.893, 5.573], [8.78, 8.806, 6.154], [2.252, 0.06, 10.728], [7.026, 10.352, 9.01], [8.818, 7.721, 14.714], [1.574, 3.307, 12.492], [6.523, 4.398, 11.219], [1.554, 3.564, 10.891], [5.224, 0.85, 7.026], [3.758, 9.966, 8.712], [0.086, 3.094, 13.106], [3.922, 4.462, 10.91], [0.204, 5.249, 5.217], [0.657, 6.54, 7.455], [2.942, 9.316, 9.945], [5.748, 2.313, 6.505], [9.085, 0.522, 10.403], [6.63, 7.849, 18.445], [3.639, 2.596, 19.884], [7.997, 2.538, 23.777], [6.277, 9.65, 20.168], [7.607, 5.956, 18.505], [4.834, 4.268, 19.588], [4.972, 7.787, 19.636], [3.826, 6.046, 19.519], [7.809, 9.224, 16.564], [2.747, 6.042, 23.771], [10.496, 7.707, 19.516], [10.438, 2.54, 23.72], [4.457, 5.912, 16.1], [7.999, 6.036, 23.772], [2.74, 9.541, 23.774], [10.392, 7.793, 21.763], [9.143, 7.789, 23.35], [7.344, 6.465, 16.356], [6.556, 9.537, 22.25], [0.764, 2.534, 19.813], [9.144, 0.786, 23.352], [1.466, 7.732, 18.119], [7.67, 4.284, 21.96], [6.307, 5.962, 20.113], [1.138, 9.472, 20.117], [3.89, 0.788, 23.35], [5.142, 0.787, 21.765], [7.672, 0.785, 21.964], [2.192, 2.669, 18.121], [5.143, 7.786, 21.763], [3.89, 7.79, 23.347], [3.893, 4.289, 23.352], [10.386, 0.536, 19.639], [8.761, 1.083, 18.537], [1.878, 6.412, 15.679], [1.307, 6.042, 22.244], [7.483, 9.758, 18.559], [7.743, 2.53, 16.277], [6.557, 6.036, 22.249], [7.671, 7.789, 21.962], [5.142, 4.288, 21.767], [10.394, 0.788, 21.764], [3.815, 9.582, 19.668], [10.439, 6.041, 23.717], [2.88, 6.101, 17.555], [9.109, 6.176, 19.837], [6.259, 2.558, 20.055], [2.42, 7.793, 21.956], [2.422, 0.792, 21.958], [3.988, 7.886, 17.831], [6.556, 2.534, 22.25], [7.391, 2.585, 18.162], [1.304, 9.542, 22.245], [1.429, 2.523, 16.25], [4.776, 0.91, 19.621], [10.435, 9.542, 23.719], [1.307, 2.541, 22.247], [2.745, 2.541, 23.776], [0.911, 0.392, 17.958], [8.795, 4.071, 18.492], [1.097, 6.083, 20.198], [6.173, 0.786, 18.103], [5.181, 9.537, 23.717], [9.144, 4.286, 23.347], [5.187, 2.537, 23.724], [5.189, 6.041, 23.723], [7.992, 9.538, 23.783], [2.421, 4.291, 21.96], [1.117, 4.647, 18.004], [10.42, 4.528, 19.621], [10.393, 4.287, 21.762], [2.531, 9.495, 18.05], [3.381, 7.364, 13.369], [6.522, 4.388, 15.348], [3.117, 1.147, 15.18], [3.449, 1.006, 17.876], [9.774, 1.076, 16.142], [2.965, 9.436, 16.05], [1.902, 8.368, 14.573], [3.447, 5.558, 14.38], [3.584, 4.096, 17.838], [7.675, 7.275, 12.182], [9.323, 7.273, 17.574], [0.229, 4.646, 15.398], [0.371, 7.862, 13.172], [6.265, 4.364, 18.05], [5.008, 4.502, 13.37], [9.153, 9.321, 19.585], [5.322, 8.212, 15.804]]}, "structure_after_r2SCAN": {"cell_angstrom": [10.5, 10.5, 29.0], "elements": "Si Si O O O O Si Si O Si Si Si O O Si O O O O O Si Si Si O Si Si O O Si Si O Si O O O O O Si Si O O O O O O O O O O O Si O Si O O O Si O O O Si O O O O O O O O Si Si O O O O O Hf Hf Hf O O O Hf O O O O O Hf O Hf O Hf O O O O Hf O O Hf O Hf Hf Hf O O Hf Hf O Hf O O O O O Hf O O O O O Hf Hf Hf O Hf O Hf O O O O O O Hf O O O O O Hf O Hf O Sr Sr O Sr O In In O Sr O Sr O O O O Sr", "tags": "11101110100010000010101010011111000100001110011001001010010111100110010111211111121212222121212112221222111211222212111221212112221111222222112111111111111111111", "positions_angstrom": [[1.907, 0.52, 12.19], [8.074, 1.043, 9.177], [1.949, 5.737, 9.566], [2.651, 1.291, 7.213], [2.636, 10.164, 13.306], [8.793, 9.647, 12.724], [4.615, 7.938, 12.262], [8.625, 1.405, 6.104], [0.035, 9.714, 14.901], [2.862, 2.906, 7.144], [1.826, 6.92, 8.497], [10.411, 3.842, 6.054], [5.247, 6.518, 11.672], [6.499, 3.457, 7.377], [7.624, 4.631, 7.421], [4.256, 3.054, 6.222], [7.015, 5.874, 6.598], [8.949, 10.359, 5.681], [5.82, 8.564, 13.098], [7.37, 8.236, 5.556], [9.243, 0.535, 11.959], [3.783, 0.12, 7.251], [2.585, 4.316, 9.921], [3.461, 9.398, 6.22], [9.835, 8.848, 13.745], [7.291, 8.768, 8.762], [8.755, 1.414, 7.747], [8.389, 4.433, 13.706], [8.973, 3.372, 12.678], [7.641, 3.886, 10.194], [8.451, 1.795, 12.67], [5.085, 4.911, 11.771], [2.096, 7.242, 5.351], [6.136, 8.044, 7.872], [7.091, 1.838, 5.618], [1.937, 4.618, 13.309], [9.135, 4.276, 6.967], [0.604, 6.722, 5.838], [6.324, 7.329, 6.408], [3.176, 3.6, 8.602], [2.407, 2.05, 12.639], [0.304, 0.62, 12.33], [7.342, 2.378, 9.73], [7.843, 4.937, 8.985], [9.776, 2.42, 5.472], [7.536, 8.042, 10.126], [1.754, 8.316, 9.359], [1.421, 3.504, 6.637], [3.222, 7.095, 7.674], [8.955, 3.932, 11.144], [3.409, 7.758, 6.195], [8.639, 8.682, 7.803], [8.404, 7.812, 16.08], [4.869, 7.239, 5.687], [3.935, 8.641, 10.973], [10.0, 7.893, 5.573], [8.78, 8.806, 6.154], [2.223, 0.096, 10.676], [7.026, 10.352, 9.01], [8.874, 7.724, 14.514], [1.496, 3.389, 12.409], [6.46, 4.34, 11.185], [1.44, 3.554, 10.792], [5.224, 0.85, 7.026], [3.758, 9.966, 8.712], [0.034, 3.152, 13.091], [3.841, 4.428, 10.908], [0.204, 5.249, 5.217], [0.657, 6.54, 7.455], [2.914, 9.332, 9.924], [5.748, 2.313, 6.505], [9.109, 0.59, 10.358], [6.599, 7.988, 18.202], [3.603, 2.733, 19.673], [7.955, 2.688, 23.53], [6.263, 9.801, 19.914], [7.572, 6.079, 18.281], [4.796, 4.398, 19.351], [4.952, 7.933, 19.399], [3.8, 6.182, 19.308], [7.807, 9.322, 16.307], [2.705, 6.192, 23.523], [10.452, 7.846, 19.276], [10.397, 2.691, 23.472], [4.41, 6.047, 15.951], [7.957, 6.186, 23.525], [2.698, 9.692, 23.527], [10.35, 7.943, 21.516], [9.102, 7.94, 23.102], [7.32, 6.585, 16.144], [6.515, 9.688, 22.002], [0.719, 2.682, 19.591], [9.102, 0.937, 23.104], [1.426, 7.892, 17.894], [7.628, 4.434, 21.713], [6.273, 6.102, 19.87], [1.099, 9.624, 19.867], [3.849, 0.939, 23.102], [5.101, 0.938, 21.518], [7.63, 0.935, 21.716], [2.147, 2.797, 17.913], [5.101, 7.937, 21.516], [3.849, 7.94, 23.099], [3.851, 4.44, 23.104], [10.345, 0.683, 19.397], [8.729, 1.228, 18.301], [1.832, 6.547, 15.514], [1.265, 6.192, 21.996], [7.456, 9.898, 18.292], [7.685, 2.612, 16.037], [6.515, 6.186, 22.001], [7.629, 7.939, 21.714], [5.101, 4.438, 21.519], [10.352, 0.939, 21.517], [3.79, 9.731, 19.467], [10.398, 6.192, 23.47], [2.833, 6.241, 17.383], [9.064, 6.308, 19.61], [6.229, 2.692, 19.807], [2.379, 7.943, 21.708], [2.38, 0.942, 21.711], [3.94, 8.031, 17.633], [6.514, 2.685, 22.002], [7.358, 2.707, 17.918], [1.262, 9.692, 21.997], [1.454, 2.673, 16.015], [4.754, 1.051, 19.382], [10.393, 9.692, 23.472], [1.266, 2.691, 21.999], [2.704, 2.692, 23.528], [0.898, 0.594, 17.737], [8.765, 4.208, 18.233], [1.06, 6.223, 19.944], [6.141, 0.916, 17.842], [5.14, 9.688, 23.47], [9.102, 4.436, 23.1], [5.146, 2.688, 23.476], [5.148, 6.192, 23.476], [7.95, 9.688, 23.535], [2.38, 4.441, 21.713], [1.073, 4.772, 17.771], [10.372, 4.67, 19.385], [10.352, 4.437, 21.514], [2.498, 9.65, 17.868], [3.479, 7.489, 13.356], [6.465, 4.516, 15.213], [3.231, 1.31, 15.042], [3.438, 1.154, 17.671], [9.792, 1.23, 15.86], [2.964, 9.606, 15.892], [1.912, 8.498, 14.45], [3.371, 5.632, 14.26], [3.546, 4.22, 17.625], [7.728, 7.177, 12.128], [9.319, 7.375, 17.347], [0.156, 4.809, 15.283], [0.435, 7.993, 12.98], [6.236, 4.489, 17.813], [4.914, 4.484, 13.32], [9.124, 9.465, 19.308], [5.295, 8.315, 15.596]]}, "run_times": ["melt and quench of 2 cells with the learned potential PET-MAD, 64 runs (161 atoms): 3,834 to 8,552 s each on 4 vCPUs (AMD EPYC).", "r²SCAN relaxation, 128 runs (161 atoms): 103 to 1,333 s each on 16 vCPUs (AMD EPYC, Intel Xeon).", "HSE06 single point, 4 runs (161 atoms): 414 to 574 s each on 16 vCPUs (AMD EPYC)."]}